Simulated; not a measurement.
{"formula": "C7H5KOS", "space_group": "C2/c", "property": "refractive index and optical absorption", "method": {"name": "r²SCAN+rVV10 by independent particles, moved to HSE06's gap, without excitons, local fields, phonons or spin–orbit coupling", "program": "dft", "known_error": "In our tests on 54 crystals with direct gaps over 1.2 eV, it missed the refractive index measured below the gap by 3% on average, while Abbe numbers were about a quarter too high, and absorption near the edge was often only half the measured."}, "notes": ["Local fields would lower the index and the absorption most for light polarised perpendicular to its layers. In our tests on four layered semiconductors, that index less the one within the layers was 0.2 to 0.6 too high, so a large birefringence may be half the real one, and a small one many times too small or of the wrong sign.", "The onsets share the error of HSE06's gap. In our tests on 150 semiconductors to which it gave 1 to 4 eV, HSE06 missed the measured gap by 0.3 eV on average, and was up to about 1 eV too narrow in ionic ones.", "Coordinates of k are in the reciprocal axes of the conventional cell.", "The remaining notes are on the crystal's structure and ground state.", "The gap in r²SCAN+rVV10 is typically 20 to 30% too narrow, by our tests."], "structure": {"cell": {"a": 30.821, "b": 4.013, "c": 11.699, "beta": 98.32}, "sites": [["K", "8f", 0.0409, 0.1399, 0.1361], ["H", "8f", 0.1144, 0.4316, 0.7409], ["H", "8f", 0.1514, 0.0906, 0.5675], ["H", "8f", 0.1844, 0.4027, 0.1803], ["H", "8f", 0.2228, 0.0669, 1.0094], ["H", "8f", 0.2395, 0.087, 0.3149], ["C", "8f", 0.0861, 0.4291, 0.4501], ["C", "8f", 0.1281, 0.3371, 0.4079], ["C", "8f", 0.1377, 0.4236, 0.2989], ["C", "8f", 0.1592, 0.1586, 0.4831], ["C", "8f", 0.1775, 0.3322, 0.2654], ["C", "8f", 0.199, 0.0702, 0.45], ["C", "8f", 0.2083, 0.1563, 0.3409], ["O", "8f", 0.0819, 0.3536, 0.551], ["S", "8f", 0.0451, 0.3681, 0.8594]], "relaxed_in": "r²SCAN+rVV10", "starting_structure": "a measured one from the Crystallography Open Database"}, "values": {"refractive_index_at_long_wavelengths": 1.83, "electronic_permittivity": 3.35, "refractive_index_at_589_nm": 1.89, "refractive_index_at_589_nm_by_polarisation": {"along b": 1.72, "at 3° from c": 1.94, "nearly perpendicular to the bc plane": 2.01}, "birefringence_at_long_wavelengths": 0.243, "birefringence_at_589_nm": 0.284, "abbe_number": 17, "onset_of_direct_absorption_at_1_per_μm_eV": 3.7, "onset_above_band_gap_eV": 0.21, "onset_of_direct_absorption_at_10_per_μm_eV": 3.86, "direct_absorption_at_589_nm_per_μm": 0, "efficiency_of_an_ideal_solar_cell_0.5_μm_thick_by_direct_absorption_percent": 0.7}, "ground_state": {"method": "r²SCAN+rVV10", "program": "dft", "energy_above_hull_meV_per_atom": 159, "magnetic_order": "none"}, "notes_on_the_results": {"notes": ["Every transition is moved up by 0.88 eV, which makes the least direct gap 3.51 eV, as in HSE06. That is also its band gap, to within 0.02 eV.", "The transition across r²SCAN+rVV10's least direct gap, at the zone-boundary point k = (1, 0, 0), is weak: its Kane energy 2|p|²/m is 0.02 eV, as a mean over polarisations. The first transition at that point whose mean Kane energy is 1 eV or more lies 1.18 eV higher.", "Some polarisation reaches 1 per μm at 3.68 eV, and at 3.78 eV all of them do, a spread of 0.11 eV. The first polarisation lies at 33° from a and the last at 27° from c, 88° apart.", "Up to 11 eV, the mean ε₂, smoothed, has 5 peaks, of which the lowest in energy and the most prominent are 2.1 at 4.3 eV, 4.2 at 5.3 eV, 3.6 at 6.5 eV and 2.5 at 7.6 eV.", "The remaining notes are on the crystal's structure and ground state.", "Its volume ends 5% smaller than in the measured structure from which it began. The calculation leaves out thermal and zero-point expansion."]}, "run_times": {"this_property": ["HSE06 single point with band energies (60 atoms, 20 k-points, bands at 3 k-points): 53 s on 32 vCPUs (AMD EPYC).", "r²SCAN+rVV10 single point with independent-particle optics, 2 runs (60 atoms, 40 k-points): 40 s (1 k-point for the optics, 89 empty bands) and 16 min (161 empty bands) on 16 vCPUs (AMD EPYC).", "Together these used 5.0 vCPU-hours."]}}